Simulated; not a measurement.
{"property": "core-level binding energies and their shifts (XPS)", "surface": "bare Ru(0001)", "species": "W(CO)6 (hexacarbonyltungsten), after a reaction on the surface. It is split into C5O5W (bonded to the surface's Ru) and CO (bonded to the surface's Ru). Within the adsorbate 1 W–C bond opened.", "structure_from": "r²SCAN+rVV10 in our DFT code relaxed it, after a search with a learned potential. That search was for the whole adsorbate and met this product on the way, so other products may lie lower, and the barrier to it wasn't calculated. In that functional it lies at -4.45 eV from the clean slab and the free adsorbate.", "series": ["Core levels of the products of the adsorption of compounds of W on bare Ru(0001), changing the ligands", "Core levels of the products of the adsorption of W(CO)6 on the close-packed faces of bare metals, changing the metal", "Core levels of the products of the adsorption of W(CO)6 on the metals, nitrides and oxides that meet in selective deposition, changing the surface", "Core levels of the products of the adsorption of W(CO)6 on Ru(0001), changing how the surface is ended"], "slab": "The slab was cut from the bulk crystal, with 4 atomic layers. The lowest 2 are held at the bulk's places. Here its cell has 64 Ru, W, 6 C and 6 O in all, on 1.01 nm², which makes 0.99 of the added species per nm².", "definition": "A binding energy is the energy that takes one electron out of that atom's core shell, with the other electrons relaxed and the nuclei held, as in the main line of an X-ray photoelectron spectrum (XPS). It counts from the Fermi level. For a shift from a gas, the clean face's work function is added. A shift is this line less the other, so that a positive one is a higher binding energy. Its initial-state part is the change in the depth of the shell's Kohn–Sham level without a hole, and its final-state part is the rest, which is negative where the hole is better screened. Satellites, multiplets and vibrations are left out.", "method": "Plane-wave PAW DFT in VASP 6.6.1, in r²SCAN, RPBE and PBEsol, all on that one structure, with a cutoff of 450 eV, real-space projectors, Gaussian smearing of 0.15 eV, a shifted 3×3 mesh, and the Coulomb kernel cut off across the vacuum. The PAW files are Ru, W_sv_GW, C and O. Each energy is the difference of two self-consistent total energies, with and without the hole (ΔSCF). The hole is spherical and has no spin, and the rest of the core is frozen. The runs have no spin. The electron goes to the Fermi level. Our own classical correction, for a charge and its mirror image with the calculated dipole, takes out the repulsion of the hole's periodic images. Charges are Bader's, from critic2, and count the hole's own. They're only a rough guide to a shift, since a hole makes its atom's basin swell, and the border between two atoms of one element moves easily. So a species' gain of Bader electrons overstates what the hole draws from the slab, most of all where its atom is bonded to the surface. A bond here is a distance within about 0.4 Å of the sum of two covalent radii.", "scale": "The calculation gives only differences, so each functional is made to match one measured line of each element, which no shift depends on: W 4f7/2 at 31.4 eV from the Fermi level in tungsten (as given by the X-Ray Data Booklet); O 1s at 539.9 eV in H2O gas (as given by Ozaki et al., 2016); C 1s at 290.84 eV in CH4 gas (as given by Wang and Chong, 2025); Ru 3d5/2 at 280 eV from the Fermi level in ruthenium (as given by the X-Ray Data Booklet).", "known_errors": "Our lab check was on faces of metals, clean and with atoms or small molecules. r²SCAN missed 19 measured shifts of the substrate's own top atoms by 0.07 eV on average, or 20% of their mean size (RPBE by 0.06 eV and PBEsol by 0.06 eV), and by 0.1 at most, and had the right sign in 15 of the 15 of 0.2 eV or more. It missed 34 binding energies by 0.20 eV on average, or 0.05% (RPBE by 0.26 eV and PBEsol by 0.27 eV), and by 0.7 at most. In a change of those from one species or surface to another it missed by 0.29 eV, or 23% of the changes' mean size. That met our own marks. It had no case like this one, with such a species on this sort of substrate, so these values' errors may be larger. A transition metal's own line in a compound is less sure: r²SCAN missed 6 measured shifts of Ti, Cr, Fe and Co between gases by 0.45 eV on average, or 18% (HSE06 by 0.30 eV). The scale of W is set in a metallic crystal, and carries over to other materials less well. On such scales r²SCAN's binding energies of gases were off from measurements by -0.1 to +0.1 eV for Sn, -1.2 to -0.3 eV for Ti, -1.1 to -0.3 eV for Cr, +0.3 to +0.4 eV for Fe and +0.2 to +0.9 eV for Co (at most 0.3%), and no other element was tested. A distance between such a line and another element's has that error too, and shifts between like compounds should be surer. On the molecules by which we chose the PAW files, r²SCAN's shifts differed on average from those of all-electron PySCF, whose whole core relaxes, by 0.07 eV for W (1%; 4 molecules; 0.03 eV in the final-state part alone), 0.03 eV for O (2%; 8 molecules; 0.05 eV in the final-state part alone), 0.05 eV for C (1%; 10 molecules; 0.03 eV in the final-state part alone) and 0.34 eV for Ru (5%; 3 molecules; 0.07 eV in the final-state part alone). In tests on Al, Cu or Ru, a line moved by 0.02 eV on average and 0.07 at most with the holes twice as far apart, at the same coverage (6 holes, in PBEsol); by 0.01 eV on average and 0.02 at most with a finer k-mesh (6 holes, in PBEsol); by 0.04 eV on average and 0.14 at most with a cutoff of 600 eV and exact projectors (6 holes, in r²SCAN). At the top of a tall species the holes' distance moved one by 0.11 eV. No thicker slab of a metal was tested. No shift of a surface species from a free molecule was checked against measurements, and such a one also has the error of the face's vacuum level. The lines are for this coverage, and include the field of the species in the other cells. In three PBEsol tests outside metals, a quarter of the coverage moved a line by 0.14 to 0.37 eV, or 14 to 27% of the species' change to the vacuum level. A line also depends on its structure: bonds 0.02 Å shorter moved one molecule's Hf 4f by 0.22 eV.", "not_calculated": "The lines of 2 further sorts of atom in or beside the species.", "substrate": {"about": "Its own lines are of a hole in a supercell of 96 atoms of the bulk crystal, at the slab's calculated lattice. The scales' crystals have lattices of their own, so even a pure metal's line can differ a little from the one that sets its scale.", "binding_energy_eV": {"Ru 3d5/2": {"r²SCAN": 279.99, "RPBE": 280.0, "PBEsol": 279.99}}, "clean_face's_work_function_eV": {"r²SCAN": 5.05, "RPBE": 4.87, "PBEsol": 5.17}, "work_function_with_the_species_in_r²SCAN_eV": 5.57}, "lines": [{"line": "W 4f7/2", "atom": "W1", "which_is": "W in C5O5W, bonded to 5 C, and to 3 Ru of the surface", "atoms_like_it_with_itself": 1, "bond_lengths_ang": {"C": [2.01, 2.02, 2.05, 2.09, 2.28], "surface Ru": [2.64, 2.7, 3.07]}, "height_over_the_clean_face's_outermost_heavy_atom_ang": 2.3, "binding_energy_eV": {"r²SCAN": 31.07, "RPBE": 31.09, "PBEsol": 31.06}, "in_r²SCAN": {"bader_charge_without_and_with_the_hole_e": [1.42, 1.03], "species'_gain_of_bader_electrons_with_the_hole": 1.04, "correction_for_the_hole's_images_already_included_eV": -0.01}}, {"line": "O 1s", "atom": "O2", "which_is": "O in C5O5W, bonded to C, and to Ru of the surface", "atoms_like_it_with_itself": 1, "bond_lengths_ang": {"C": [1.25], "surface Ru": [2.16]}, "height_over_the_clean_face's_outermost_heavy_atom_ang": 2.1, "binding_energy_eV": {"r²SCAN": 530.61, "RPBE": 530.63, "PBEsol": 530.77}, "in_r²SCAN": {"bader_charge_without_and_with_the_hole_e": [-1.11, -0.75], "species'_gain_of_bader_electrons_with_the_hole": 0.89, "correction_for_the_hole's_images_already_included_eV": 0.0}}, {"line": "O 1s", "atom": "O3", "which_is": "O in C5O5W, bonded to C, and to Ru of the surface", "atoms_like_it_with_itself": 1, "bond_lengths_ang": {"C": [1.21], "surface Ru": [2.28]}, "height_over_the_clean_face's_outermost_heavy_atom_ang": 2.2, "binding_energy_eV": {"r²SCAN": 531.31, "RPBE": 531.29, "PBEsol": 531.43}, "in_r²SCAN": {"bader_charge_without_and_with_the_hole_e": [-1.16, -0.76], "species'_gain_of_bader_electrons_with_the_hole": 0.85, "correction_for_the_hole's_images_already_included_eV": 0.0}}, {"line": "C 1s", "atom": "C4", "which_is": "C in CO, bonded to O, and to 3 Ru of the surface", "atoms_like_it_with_itself": 1, "bond_lengths_ang": {"O": [1.18], "surface Ru": [2.04, 2.1, 2.22]}, "height_over_the_clean_face's_outermost_heavy_atom_ang": 1.5, "binding_energy_eV": {"r²SCAN": 285.07, "RPBE": 285.03, "PBEsol": 285.23}, "in_r²SCAN": {"bader_charge_without_and_with_the_hole_e": [0.66, -0.03], "species'_gain_of_bader_electrons_with_the_hole": 1.15, "correction_for_the_hole's_images_already_included_eV": 0.0}}, {"line": "C 1s", "atom": "C5", "which_is": "C in C5O5W, bonded to O and W, and to 3 Ru of the surface", "atoms_like_it_with_itself": 1, "bond_lengths_ang": {"O": [1.25], "W": [2.28], "surface Ru": [2.08, 2.15, 2.29]}, "height_over_the_clean_face's_outermost_heavy_atom_ang": 1.6, "binding_energy_eV": {"r²SCAN": 285.04, "RPBE": 285.05, "PBEsol": 285.26}, "in_r²SCAN": {"bader_charge_without_and_with_the_hole_e": [0.38, -0.31], "species'_gain_of_bader_electrons_with_the_hole": 1.12, "correction_for_the_hole's_images_already_included_eV": 0.0}}, {"line": "C 1s", "atom": "C6", "which_is": "C in C5O5W, bonded to O and W, and to Ru of the surface", "atoms_like_it_with_itself": 1, "bond_lengths_ang": {"O": [1.21], "W": [2.09], "surface Ru": [2.06]}, "height_over_the_clean_face's_outermost_heavy_atom_ang": 1.9, "binding_energy_eV": {"r²SCAN": 285.25, "RPBE": 285.18, "PBEsol": 285.39}, "in_r²SCAN": {"bader_charge_without_and_with_the_hole_e": [0.54, -0.14], "species'_gain_of_bader_electrons_with_the_hole": 1.04, "correction_for_the_hole's_images_already_included_eV": 0.0}}, {"line": "O 1s", "atom": "O7", "which_is": "O in CO, bonded to C", "atoms_like_it_with_itself": 1, "bond_lengths_ang": {"C": [1.18]}, "height_over_the_clean_face's_outermost_heavy_atom_ang": 2.7, "binding_energy_eV": {"r²SCAN": 530.31, "RPBE": 530.32, "PBEsol": 530.42}, "in_r²SCAN": {"bader_charge_without_and_with_the_hole_e": [-1.09, -0.73], "species'_gain_of_bader_electrons_with_the_hole": 0.95, "correction_for_the_hole's_images_already_included_eV": 0.0}}, {"line": "C 1s", "atom": "C8", "which_is": "C in C5O5W, bonded to O and W", "atoms_like_it_with_itself": 3, "bond_lengths_ang": {"O": [1.15], "W": [2.02]}, "height_over_the_clean_face's_outermost_heavy_atom_ang": 3.2, "binding_energy_eV": {"r²SCAN": 285.68, "RPBE": 285.52, "PBEsol": 285.73}, "in_r²SCAN": {"bader_charge_without_and_with_the_hole_e": [0.84, 0.2], "species'_gain_of_bader_electrons_with_the_hole": 0.93, "range_of_the_like_atoms'_initial-state_shifts_from_this_one_eV": [-0.14, 0.14], "correction_for_the_hole's_images_already_included_eV": 0.0}}, {"line": "O 1s", "atom": "O9", "which_is": "O in C5O5W, bonded to C", "atoms_like_it_with_itself": 3, "bond_lengths_ang": {"C": [1.15]}, "height_over_the_clean_face's_outermost_heavy_atom_ang": 3.7, "binding_energy_eV": {"r²SCAN": 532.05, "RPBE": 532.0, "PBEsol": 532.08}, "in_r²SCAN": {"bader_charge_without_and_with_the_hole_e": [-1.13, -0.73], "species'_gain_of_bader_electrons_with_the_hole": 0.88, "range_of_the_like_atoms'_initial-state_shifts_from_this_one_eV": [-0.04, 0.27], "correction_for_the_hole's_images_already_included_eV": -0.02}}, {"line": "Ru 3d5/2", "atom": "Ru10", "which_is": "surface Ru bonded to 9 Ru, and to 2 C of the species", "atoms_like_it_with_itself": 1, "bond_lengths_ang": {"Ru": "2.70 to 2.80", "species C": [2.04, 2.08]}, "height_over_the_clean_face's_outermost_heavy_atom_ang": 0.3, "binding_energy_eV": {"r²SCAN": 279.73, "RPBE": 279.75, "PBEsol": 279.75}, "shifts": [{"from": "the substrate's own line", "eV": {"r²SCAN": -0.27, "RPBE": -0.25, "PBEsol": -0.25}, "initial-state_part_in_r²SCAN_eV": -0.32, "final-state_part_in_r²SCAN_eV": 0.05}], "in_r²SCAN": {"bader_charge_without_and_with_the_hole_e": [0.19, -0.12], "correction_for_the_hole's_images_already_included_eV": 0.0}}, {"line": "Ru 3d5/2", "atom": "Ru11", "which_is": "surface Ru bonded to 9 Ru, and to O and C of the species", "atoms_like_it_with_itself": 1, "bond_lengths_ang": {"Ru": "2.57 to 2.77", "species O": [2.16], "species C": [2.29]}, "height_over_the_clean_face's_outermost_heavy_atom_ang": 0.0, "binding_energy_eV": {"r²SCAN": 279.86, "RPBE": 279.87, "PBEsol": 279.89}, "shifts": [{"from": "the substrate's own line", "eV": {"r²SCAN": -0.13, "RPBE": -0.13, "PBEsol": -0.11}, "initial-state_part_in_r²SCAN_eV": -0.09, "final-state_part_in_r²SCAN_eV": -0.04}], "in_r²SCAN": {"bader_charge_without_and_with_the_hole_e": [0.2, -0.11], "correction_for_the_hole's_images_already_included_eV": 0.0}}, {"line": "Ru 3d5/2", "atom": "Ru12", "which_is": "surface Ru bonded to 9 Ru, and to C and W of the species", "atoms_like_it_with_itself": 2, "bond_lengths_ang": {"Ru": "2.58 to 2.75", "species C": [2.06], "species W": [2.64]}, "height_over_the_clean_face's_outermost_heavy_atom_ang": 0.0, "binding_energy_eV": {"r²SCAN": 279.71, "RPBE": 279.73, "PBEsol": 279.72}, "shifts": [{"from": "the substrate's own line", "eV": {"r²SCAN": -0.28, "RPBE": -0.27, "PBEsol": -0.27}, "initial-state_part_in_r²SCAN_eV": -0.35, "final-state_part_in_r²SCAN_eV": 0.07}], "in_r²SCAN": {"bader_charge_without_and_with_the_hole_e": [-0.06, -0.36], "range_of_the_like_atoms'_initial-state_shifts_from_this_one_eV": [0.0, 0.06], "correction_for_the_hole's_images_already_included_eV": 0.0}}, {"line": "Ru 3d5/2", "atom": "Ru13", "which_is": "surface Ru bonded to 9 Ru, and to C of the species", "atoms_like_it_with_itself": 2, "bond_lengths_ang": {"Ru": "2.57 to 2.80", "species C": [2.22]}, "height_over_the_clean_face's_outermost_heavy_atom_ang": 0.0, "binding_energy_eV": {"r²SCAN": 279.59, "RPBE": 279.6, "PBEsol": 279.62}, "shifts": [{"from": "the substrate's own line", "eV": {"r²SCAN": -0.41, "RPBE": -0.39, "PBEsol": -0.37}, "initial-state_part_in_r²SCAN_eV": -0.35, "final-state_part_in_r²SCAN_eV": -0.06}], "in_r²SCAN": {"bader_charge_without_and_with_the_hole_e": [0.08, -0.21], "correction_for_the_hole's_images_already_included_eV": 0.0}}], "agreement_of_the_functionals": {"shifts_whose_sign_they_agree_on": 4, "shifts_whose_sign_they_disagree_on": 0, "their_mean_span": "0.02 eV, or 9% of the shifts' mean size"}, "clean_face's_top_atoms'_binding_energies_in_r²SCAN_eV": ["Ru bonded to 9 Ru, 0.0 Å deep: 279.65", "Ru bonded to 12 Ru, 2.0 Å deep: 280.16"], "structure": {"about": "In Å, with z along the outward normal. The atoms with lines are numbered, and the rest of the species and the slab's nearest atoms follow.", "cell_ang": [[10.788, 0.0, 0.0], [-5.394, 9.343, 0.0], [0.0, 0.0, 22.0]], "atoms": ["W1 0.00 0.00 0.00", "O2 0.68 3.18 -0.15", "O3 1.86 -2.64 -0.08", "C4 3.57 2.09 -0.75", "C5 0.72 2.06 -0.69", "C6 1.23 -1.65 -0.37", "O7 3.71 2.34 0.39", "C8 -1.10 -1.41 0.93", "O9 -1.72 -2.21 1.48", "Ru10 2.15 1.34 -2.01", "Ru11 0.79 3.75 -2.23", "Ru12 0.84 -1.01 -2.29", "Ru13 3.54 3.76 -2.22", "C 1.19 0.31 1.59", "O 1.91 0.48 2.46", "C -1.39 1.24 0.87", "O -2.16 1.91 1.38", "Ru 4.90 1.35 -2.20", "Ru -0.57 1.36 -2.26", "Ru 2.17 -3.32 -2.23", "Ru -0.53 4.48 -4.31", "Ru 4.87 4.46 -4.31", "Ru 2.18 -0.19 -4.34", "Ru 2.16 4.47 -4.30", "Ru 0.81 -2.56 -4.35", "Ru 4.83 6.01 -2.29", "Ru -0.55 -0.19 -4.36", "Ru 3.50 2.13 -4.30", "Ru 0.83 2.13 -4.34", "Ru -0.52 6.06 -2.28", "Ru 2.17 6.05 -2.27", "Ru 6.23 3.69 -2.27", "Ru -1.89 3.69 -2.28", "Ru 3.56 -0.98 -2.28", "Ru -1.88 -0.96 -2.22"]}, "run_times": ["the ground state of a slab in VASP, in PBEsol and then RPBE and then r²SCAN (77 atoms): 3,208 s on 16 vCPUs (AMD EPYC).", "a core hole of a slab in VASP, in PBEsol and then RPBE and then r²SCAN, 13 runs (77 atoms): 1,404 to 4,597 s each on 16 vCPUs (AMD EPYC, Intel Xeon)."]}